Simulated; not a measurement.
{"formula": "MgCu2", "space_group": "Fd-3m", "property": "electron–phonon coupling and superconductivity", "method": {"name": "Harmonic phonons and their coupling to the electrons by linear response in r²SCAN, without spin–orbit coupling, and then the isotropic Eliashberg equations, with an assumed μ* of 0.13, the conventional value (arXiv:cond-mat/9604124), which we take at the phonons' root mean square energy", "program": "dft", "known_error": "In our tests on 39 superconductors it gave 0.3 to 5.5 times the measured transition temperature, and typically 1.3 times, on 20 its λ was typically 1.5 times the value inferred from experiment, and a few metals that hardly superconduct, or don't, got transitions of up to 12 K."}, "notes": ["The mesh of phonons stands for a supercell 12 Å wide. The electrons' smearing of 0.4 eV, with which the phonons were calculated, can hide a weak charge-density wave. For the sums over the Fermi surface, the phonons and their coupling were interpolated onto a much denser mesh.", "A transition temperature of zero means that none was found down to 0.1 K."], "values": {"electron_phonon_coupling_lambda": 0.25, "lambda_by_the_element_that_moves": {"Mg": 0.07, "Cu": 0.18}, "three_lowest_branches_share_of_lambda_percent": 32, "most_strongly_coupled_share_of_the_zone_that_gives_half_of_lambda_percent": 40, "superconducting_temperature_K": 0.0, "superconducting_temperature_at_other_mu_star_K": {"0.10": 0, "0.16": 0}, "superconducting_temperature_anisotropic_K": 0.0, "sommerfeld_coefficient_with_phonon_enhancement_mJ_per_K2_per_mol_of_formula_units": 3.3, "states_of_both_spins_at_fermi_level_per_eV_per_atom": 0.37, "plasma_energy_eV": 7.7, "root_mean_square_fermi_speed_1e6_m_per_s": 0.93, "coupling_weighted_logarithmic_mean_phonon_energy_meV": 17, "coupling_weighted_root_mean_square_phonon_energy_meV": 20, "lambda_times_mean_square_phonon_energy_meV2": 100, "phonon_energy_below_which_half_of_lambda_lies_meV": 18, "highest_phonon_energy_meV": 38}, "measured": ["The measured Sommerfeld coefficient is 3.12 mJ/K² per mole of formula units, from the heat capacity (quoted by Hungsberg, thesis, 1970).", "A measured coefficient includes the enhancement of the electrons' mass by phonons and by spin fluctuations.", "Measured: Sommerfeld coefficient 1.04 mJ/(K² mol of atoms) (from the heat capacity)."], "structure": {"origin_choice": 2, "cell": {"a": 6.958}, "sites": [["Mg", "8a", 0.125, 0.125, 0.125], ["Cu", "16d", 0.5, 0.5, 0.5]], "relaxed_in": "r²SCAN", "starting_structure": "a measured one from the Crystallography Open Database"}, "ground_state": {"method": "r²SCAN", "program": "dft", "energy_above_hull_meV_per_atom": 0, "magnetic_order": "none"}, "notes_on_the_results": {"notes": ["With an eighth of the points on the mesh for the Fermi surface, λ comes out within 1%. The full mesh's density of states is within 3% of the converged one. The phonons' own mesh wasn't refined. At q = (0.5, 0.5, 0.5) in the reciprocal axes of the cell that is given, where a distortion would double the primitive cell, the phonons are merely interpolated, so an instability there could be missed."]}, "run_times": {"this_property": ["r²SCAN single point, 2 runs (6 atoms): 5 s (5×5×5 k-mesh) and 10 s (1,024 k-points) on 4 vCPUs (Intel Xeon Platinum 8259CL).", "r²SCAN relaxation (6 atoms, 432 k-points, 2 steps): 4 s on 4 vCPUs (AMD EPYC 9R45).", "r²SCAN DFPT electron–phonon coupling with its ground state, Boltzmann resistivity and Eliashberg equations (6 atoms, 432 k-points, 16-point q-mesh, 8,192-point fine k- and q-mesh): 19 min on 16 vCPUs (AMD EPYC).", "Together these used 5.0 vCPU-hours."]}}